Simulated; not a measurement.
{"formula": "Ba4Nb2TeO12", "space_group": "R3m", "property": "band gap under pressure", "method": {"name": "r²SCAN, from cells of slightly less and more volume with the shape and atoms relaxed, at 0 K", "program": "dft", "known_error": "In our tests of r²SCAN on nine mostly stiff crystals without moments, the gap's dE/d ln V was on average 1.0 eV from the measured one and its dE/dP 7 meV per GPa, though a soft crystal's error per GPa can be many times that."}, "notes": ["The slopes leave out spin–orbit coupling, which can change them.", "The remaining notes are on the crystal's structure and ground state.", "In a wide-gap oxide of Ti, V, Nb, Ta, Mo or W, the gap in r²SCAN is typically 0 to 15% below the measured edge of absorption, by our tests."], "structure": {"cell": {"a": 5.793, "c": 28.393}, "sites": [["Ba", "3a", 0, 0, 0], ["Ba", "3a", 0, 0, 0.1478], ["Ba", "3a", 0, 0, 0.4228], ["Ba", "3a", 0, 0, 0.576], ["Nb", "3a", 0, 0, 0.2854], ["Nb", "3a", 0, 0, 0.8642], ["Te", "3a", 0, 0, 0.7063], ["O", "9b", 0.161, 0.839, 0.7402], ["O", "9b", 0.1695, 0.8305, 0.5023], ["O", "9b", 0.1711, 0.8289, 0.9172], ["O", "9b", 0.1721, 0.8279, 0.3299]], "relaxed_in": "r²SCAN", "starting_structure": "a guess, made by putting other elements into another crystal's structure, and relaxing or resizing it with learned potentials"}, "values": {"gap_slope_with_pressure_meV_per_GPa": 20.9, "gap_slope_with_log_volume_eV": -2.24, "least_direct_gap_slope_with_log_volume_eV": -2.48, "hydrostatic_bulk_modulus_GPa": 108}, "ground_state": {"method": "r²SCAN", "program": "dft", "energy_above_hull_meV_per_atom": 1, "band_gap_eV": 3.38, "band_gap_with_spin_orbit_eV": 3.36, "magnetic_order": "none"}, "notes_on_the_results": {"notes": ["With 2% less and more volume (steps of 0.02 in ln V), and the shape and atoms relaxed, the pressure changes by +2.27 and −2.03 GPa, which is a bulk modulus of 108 GPa. Each 1% of volume changes a by 0.27% and c by 0.45%.", "The r²SCAN gap changes by +42 meV when squeezed and by −48 meV when stretched, so dE/d ln V is −2.24 eV and dE/dP is 20.9 meV per GPa.", "The least direct gap changes by +47 meV when squeezed and by −52 meV when stretched, so its dE/d ln V is −2.48 eV and its dE/dP is 23.0 meV per GPa."]}, "run_times": {"this_property": ["r²SCAN relaxation in a fixed cell, 5 runs (19 atoms, 196 k-points): from 22 s (4 steps) to 42 s (6 steps) on 16 vCPUs (AMD EPYC), summing to 2.5 min.", "r²SCAN single point with band energies, 3 runs (19 atoms, 32 k-points, bands at 20 k-points): 18 to 19 s each on 4 vCPUs (AMD EPYC), summing to 56 s.", "Together these used 44 vCPU-minutes."]}}